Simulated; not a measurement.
{"title": "Diffusion of Ag through CoSi₂, by Si vacancies", "series": ["Ag in silicides, on a non-metal's site", "Guests in CoSi₂, on the Si site"], "method": "Plane-wave PAW DFT in our DFT code, in a neutral periodic cell of the ideal crystal, of fixed size, at 0 K, with no zero-point energy or spin–orbit coupling. The learned potential PET-OMat-S 1.0 proposed starting structures, and gives none of the values. r²SCAN relaxed them with quicker settings: a 2×2×2 k-mesh, a smearing of 0.2 eV, coarser grids, larger cores for a host's late metals, and plane waves that fade out around 390 eV. r²SCAN's energies are single points at those structures, on a 5×5×5 mesh (interpolated from a coarser one) with that cutoff at 510 eV and a search for lower electronic and magnetic states, and are extrapolated from a smearing of 0.1 eV to none. PBEsol, RPBE and optB86b-vdW gave single points on the coarse mesh, with spin only where r²SCAN has moments and with those structures stretched to each one's own lattice, and take r²SCAN's correction for the mesh.", "search": "The potential found 27 forms and tried 156 paths between them. r²SCAN then made 25 relaxations, screened the saddles that could matter by single points, and made 20 climbing-image elastic bands, from bent starts. No saddle's vibrations were calculated. The search allows one vacancy, within 4.8 Å of the guest, and at most one host atom on a wrong site, so it leaves out clusters of vacancies. This is diffusion through the perfect lattice, while in a real film grain boundaries are often much faster.", "definitions": "The migration barrier is the highest saddle of the lowest path found on which the guest can travel without end, over the defect's lowest form. The pair has to travel as a whole, so the vacancy must also get round the guest, or leave it and come back. A binding energy is positive where the two attract. The activation energies are the highest saddle over the lone guest on its site, with and without the cost of making the vacancy, and hold at low temperature while few guests are paired. But where a vacancy costs less than the binding energy, most guests on these sites are paired in equilibrium, so the one with equilibrium vacancies counts from the pair, and equals the migration barrier. Clusters aren't allowed for. A guest that prefers another sort of site has to pay that difference too. A removed host atom goes to a reservoir at either of two limits. Each is where the host meets that pure element (hexagonal close-packed Co; diamond-cubic Si) or, if that comes first, where the other element's vacancies cost nothing. Each method has its own limits, which are named as in r²SCAN. These are outer bounds, which ignore antisites, the host's other compounds and any that the guest would form. A relaxation volume is by how much the defect would swell a free crystal, and directions are on the conventional cell's three axes.", "known_errors": "Against measurements, the main method's activation energies with equilibrium vacancies, taken at a pure element's chemical potential or midway between the two and not at these records' narrower limits, were 51% off on average (2.25 eV, and at worst 101% too high, for Mo in MoSi₂) for 10 cases in TiC, ZrC, NbC, NiAl, MoSi₂, TiSi₂, CoSi₂ and TiN, and 9 were too high. That misses our mark for the values. The other functionals erred alike. The cell's size and the search's limits explain a part. The rest, which wasn't tested, is probably that real samples are off stoichiometry, and diffuse by clusters of defects or along boundaries. So diffusion in a real film may be many decades faster. The barrier wasn't checked apart from the other terms. In tests, a final mesh 1.6 times as dense moved 9 barriers by 0.01 eV on average (0.4% of their size, and 0.03 eV at most), and 21 vacancies' formation energies by 0.03 eV on average (1.4% of their size, and 0.13 eV at most). Cells of twice the size moved 14 barriers by 0.09 eV on average (3.0% of their size, and 0.39 eV at most), and 12 vacancies' formation energies by 0.07 eV on average (2.3% of their size, and 0.29 eV at most). VASP in our DFT code's place moved 7 barriers by 0.01 eV on average (0.3% of their size, and 0.02 eV at most), and 4 vacancies' formation energies by 0.01 eV on average (0.3% of their size, and 0.02 eV at most). The search can miss a lower path or form. Of 53 routes that a test searched again, twice as hard and with other potentials, 4 ended with a saddle or a resting form over 0.1 eV lower, and 2 with one that much higher, by up to 23% of the barrier. Binding energies are less sure in proportion. The denser mesh moved 7 of them by 0.03 eV on average (9% of their size, and 0.06 eV at most), and the larger cells moved 10 by 0.04 eV (10%, and 0.14 eV at most).", "doubts": ["Some of these results are doubtful; see the notes after them."], "host": {"name": "CoSi₂", "structure": "fluorite", "space_group": "Fm-3m (225)", "r²SCAN lattice constants, Å": [5.316, 5.316, 5.316], "r²SCAN bulk modulus, GPa": 197, "supercell": "192 sites, at least 15.04 Å from their images", "formation energy, eV per atom": {"r²SCAN": -0.41, "PBEsol": -0.58, "RPBE": -0.41, "optB86b-vdW": -0.45}, "r²SCAN mean Bader charges, e": {"Co": -1.16, "Si": 0.58}, "r²SCAN chemical potentials, in eV from the pure elements'": {"Co-rich": {"Co": 0.0, "Si": -0.62}, "Si-rich": {"Co": -1.23, "Si": 0.0}}}, "values": {"migration barrier, eV": {"r²SCAN": 1.77, "PBEsol": 1.5, "RPBE": 1.49, "optB86b-vdW": 1.44}, "vacancy's formation energy, eV": {"against pure Si": {"r²SCAN": 2.34, "PBEsol": 2.58, "RPBE": 2.0, "optB86b-vdW": 2.21}, "Co-rich": {"r²SCAN": 1.73, "PBEsol": 1.71, "RPBE": 1.38, "optB86b-vdW": 1.54}, "Si-rich": {"r²SCAN": 2.34, "PBEsol": 2.58, "RPBE": 2.0, "optB86b-vdW": 2.21}}, "activation energy with equilibrium vacancies, eV": {"Co-rich": {"r²SCAN": 2.55, "PBEsol": 2.28, "RPBE": 2.03, "optB86b-vdW": 2.23}, "Si-rich": {"r²SCAN": 3.16, "PBEsol": 3.15, "RPBE": 2.65, "optB86b-vdW": 2.9}}, "binding energy of the lowest pair, eV": {"r²SCAN": 0.95, "PBEsol": 0.94, "RPBE": 0.84, "optB86b-vdW": 0.75}, "activation energy at a fixed concentration of vacancies, eV": {"r²SCAN": 0.82, "PBEsol": 0.57, "RPBE": 0.65, "optB86b-vdW": 0.69}, "the path's highest hop that moves the guest": {"in which": "the guest moves 2.62 Å", "its top over the lowest pair, eV": {"r²SCAN": 1.27, "PBEsol": 1.3, "RPBE": 1.1, "optB86b-vdW": 1.26}}, "directions": "That barrier is for travel in all three dimensions.", "agreement": "r²SCAN, PBEsol, RPBE and optB86b-vdW put the migration barrier from 1.44 to 1.77 eV, a spread of 19% of r²SCAN's value."}, "rates": {"about": "Each is log₁₀ of a rate in s⁻¹, as ν exp(−E/kT) with that functional's energy. ν is 5.2 THz, the frequency in a sine-shaped well of the limiting hop's r²SCAN height, length and mass. That leaves out the entropy and the number of equivalent hops, which can add two or more decades, and an error of 0.1 eV is 0.75 decades at 400 °C.", "one pair's passages over the highest saddle": {"100 °C": {"r²SCAN": -11.2, "PBEsol": -7.6, "RPBE": -7.3, "optB86b-vdW": -6.7}, "400 °C": {"r²SCAN": -0.5, "PBEsol": 1.5, "RPBE": 1.6, "optB86b-vdW": 2.0}, "800 °C": {"r²SCAN": 4.4, "PBEsol": 5.7, "RPBE": 5.7, "optB86b-vdW": 6.0}}}, "the lowest form, in r²SCAN": {"form": "The guest lies off the sites, 1.16 Å from the nearest. Empty or shared sites: Co (1.2 Å from the guest), Si (1.4 Å from the guest), Si (1.7 Å from the guest). An atom of Co (3.0 Å from the guest) lies off the sites, 2.32 Å from an atom of Si.", "guest's nearest atoms' distances, Å": {"Co": [2.57, 3.01, 3.01, 3.02, 3.32, 3.33], "Si": [2.58, 2.59, 2.73, 2.73, 3.26]}, "guest's Bader charge, e": -0.08, "guest's Bader volume, Å³": 18.5, "guest's moment, μB": 0.0, "relaxation volume, Å³": -4.0, "atoms around the guest (x y z from it, Å)": "Co 0.23 -1.81 1.81; Si -1.19 2.23 0.54; Si -1.20 -0.54 -2.23; Si 1.50 -0.59 -2.20; Si 1.50 2.20 0.60; Co -2.34 0.70 1.75; Co -2.35 -1.75 -0.70; Co 2.77 0.85 -0.85; Si -1.17 2.16 -2.16; Co 2.74 -1.74 -0.72; Co 2.74 0.73 1.75; Si -1.10 -3.21 0.53; Si -1.10 -0.53 3.21"}, "the highest saddle, in r²SCAN": {"on a hop in which": "an atom of Si moves 2.71 Å", "guest's nearest atoms' distances, Å": {"Co": [2.52, 2.52, 2.53], "Si": [2.55, 2.55, 2.55, 2.88, 2.94, 2.95, 2.96]}, "guest's Bader charge, e": -0.15, "guest's Bader volume, Å³": 16.8, "guest's moment, μB": 0.0, "relaxation volume, Å³": -3.2, "atoms around the guest (x y z from it, Å)": "Co -1.59 -1.61 -1.12; Co -1.62 1.07 1.62; Co 1.12 -1.61 1.59; Si 2.51 -0.28 0.30; Si -0.29 -0.28 -2.51; Si -0.40 2.49 0.40; Si 1.92 0.98 -1.91; Si -2.92 -0.27 0.23; Si -0.23 -0.27 2.93; Si -0.23 -2.95 0.23; Si -0.28 2.33 -2.48; Si 2.49 2.34 0.29"}, "path": {"about": "Energies here are r²SCAN's with the quicker settings, over form A, which is the lowest with the final ones. These hops can be repeated without end, and each round advances the guest by 3.76 Å along [0 1 -1] on average.", "forms": {"A": {"energy, eV": 0.0, "form": "The guest lies off the sites, 1.16 Å from the nearest. Empty or shared sites: Co (1.2 Å from the guest), Si (1.4 Å from the guest), Si (1.7 Å from the guest). An atom of Co (3.0 Å from the guest) lies off the sites, 2.32 Å from an atom of Si."}, "B": {"energy, eV": 0.31, "form": "The guest lies off the sites, 0.76 Å from the nearest. Empty or shared sites: Si (0.8 Å from the guest), Si (1.9 Å from the guest), Co (2.0 Å from the guest), Co (2.0 Å from the guest). An atom of Co (3.7 Å from the guest) lies off the sites, 2.31 Å from an atom of Si. An atom of Co (3.7 Å from the guest) lies off the sites, 2.31 Å from an atom of Si."}, "C": {"energy, eV": 0.49, "form": "The guest is on a site of Si, 0.64 Å from its centre. Empty or shared sites: Co (1.7 Å from the guest), Si (3.2 Å from the guest). An atom of Co (3.9 Å from the guest) lies off the sites, 2.32 Å from an atom of Si."}, "D": {"energy, eV": 0.58, "form": "The guest is on a site of Si, 0.57 Å from its centre. Empty or shared sites: Co (1.7 Å from the guest), Si (4.0 Å from the guest). An atom of Co (3.9 Å from the guest) lies off the sites, 2.34 Å from an atom of Si."}, "E": {"energy, eV": 0.85, "form": "The guest is on a site of Si, 0.65 Å from its centre. Empty or shared sites: Co (1.7 Å from the guest), Si (3.2 Å from the guest). An atom of Co (3.7 Å from the guest) lies off the sites, 2.31 Å from an atom of Si."}}, "hops": [{"from": "A", "to": "B", "in which": "an atom of Co moves 2.57 Å", "top, eV": 1.38}, {"from": "B", "to": "A", "in which": "an atom of Co moves 2.57 Å", "top, eV": 1.38}, {"from": "A", "to": "C", "in which": "an atom of Si moves 2.82 Å", "top, eV": 1.56}, {"from": "C", "to": "D", "in which": "an atom of Si moves 2.65 Å", "top, eV": 1.09}, {"from": "D", "to": "E", "in which": "an atom of Si moves 2.71 Å", "top, eV": 1.75}, {"from": "E", "to": "E", "in which": "the guest moves 2.62 Å", "top, eV": 1.26}, {"from": "E", "to": "D", "in which": "an atom of Si moves 2.71 Å", "top, eV": 1.75}, {"from": "D", "to": "C", "in which": "an atom of Si moves 2.65 Å", "top, eV": 1.09}, {"from": "C", "to": "A", "in which": "an atom of Si moves 2.82 Å", "top, eV": 1.56}]}, "notes_on_the_results": {"doubts": ["The final run for another saddle fell 0.07 eV into another electronic or magnetic state, and the atoms weren't relaxed again.", "A host atom's hop limits the path, and atoms can take wrong sites well under its top. Cycles with two host atoms on wrong sites weren't tried, so the barrier is an upper bound.", "The host's atoms are arranged otherwise in the lowest pair than round the lone vacancy. The other methods take r²SCAN's choice for each, which may itself make their binding energies differ."]}, "run_times": ["r²SCAN relaxation of the perfect supercell, in our DFT code (192 atoms): 121 s on 16 vCPUs (AMD EPYC).", "r²SCAN single points at the full cutoff, on the fine mesh with a search for lower electronic states, and on the coarse mesh, in our DFT code, 9 runs (191 to 192 atoms): 898 to 2,792 s each on 32 vCPUs (AMD EPYC, Intel Xeon).", "single points in PBEsol, RPBE, optB86b-vdW, in our DFT code, 3 runs (191 to 192 atoms): 211 to 362 s each on 8 vCPUs (AMD EPYC).", "relaxations of a reference crystal or molecule in each functional, in our DFT code, 8 runs (1 to 8 atoms): 6 to 29 s each on 8 vCPUs (AMD EPYC).", "a search for forms and paths with the learned potential PET-OMat-S 1.0, which only proposes structures (191 atoms): 2,849 s on 8 vCPUs (AMD EPYC).", "a stretch of the search for the lowest path, which is many r²SCAN relaxations and elastic bands, in our DFT code, 7 runs (191 atoms): 515 to 3,308 s each on 16 vCPUs (AMD EPYC).", "single points in PBEsol, RPBE, optB86b-vdW, in our DFT code (191 atoms): 1,908 s on 16 vCPUs (AMD EPYC).", "a search for single sites' forms with the learned potential PET-OMat-S 1.0, which only proposes structures, 2 runs (191 to 192 atoms): 173 to 312 s each on 4 vCPUs (AMD EPYC).", "r²SCAN relaxations of one site, in our DFT code, 2 runs (191 to 192 atoms): 196 to 213 s each on 8 vCPUs (AMD EPYC)."]}